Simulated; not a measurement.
{"formula": "(H3O)4(SO4)2·9H2O", "space_group": "Cm", "property": "electric field gradients and quadrupole couplings", "method": {"name": "r²SCAN+rVV10", "program": "dft", "known_error": "In our tests on 74 crystals, 83 quadrupole couplings of various elements lay typically 10% from the measured ones, and within 25% four times in five, though small ones can be far off."}, "notes": ["The gradients are for atoms at rest. Vzz is the tensor's principal value of largest size. A coupling is the size of eQVzz/h, for the isotope's tabulated quadrupole moment Q (Stone, IAEA, INDC(NDS)-0833, 2021). A site's number counts its element's sites in the structure's order.", "Our tests had no ²H. Where water or a CH₃, NH₃ or NH₄ group turns, a measured coupling is an average, and can be far smaller.", "The remaining notes are on the crystal's structure and ground state.", "In a crystal of molecules, the gap in r²SCAN+rVV10 was typically 35 to 45% narrower than by G₀W₀ in our tests."], "caution": "Some of these results are doubtful; see the notes after them.", "values": {"sites": {"H1": {"Vzz_1e21_V_per_m2": 2.39, "asymmetry": 0.14, "isotope": "2H", "quadrupole_coupling_size_MHz": 0.165, "highest_NQR_line_MHz": 0.129}, "H2": {"Vzz_1e21_V_per_m2": 2.43, "asymmetry": 0.15, "isotope": "2H", "quadrupole_coupling_size_MHz": 0.168, "highest_NQR_line_MHz": 0.133}, "H3": {"Vzz_1e21_V_per_m2": 3.2, "asymmetry": 0.13, "isotope": "2H", "quadrupole_coupling_size_MHz": 0.221, "highest_NQR_line_MHz": 0.173}, "H4": {"Vzz_1e21_V_per_m2": 0.76, "asymmetry": 0.24, "isotope": "2H", "quadrupole_coupling_size_MHz": 0.053, "highest_NQR_line_MHz": 0.043}, "H5": {"Vzz_1e21_V_per_m2": 2.13, "asymmetry": 0.18, "isotope": "2H", "quadrupole_coupling_size_MHz": 0.147, "highest_NQR_line_MHz": 0.117}, "H6": {"Vzz_1e21_V_per_m2": 3.62, "asymmetry": 0.14, "isotope": "2H", "quadrupole_coupling_size_MHz": 0.25, "highest_NQR_line_MHz": 0.196}, "H7": {"Vzz_1e21_V_per_m2": 3.34, "asymmetry": 0.14, "isotope": "2H", "quadrupole_coupling_size_MHz": 0.231, "highest_NQR_line_MHz": 0.181}, "H8": {"Vzz_1e21_V_per_m2": 1.32, "asymmetry": 0.14, "isotope": "2H", "quadrupole_coupling_size_MHz": 0.091, "highest_NQR_line_MHz": 0.072}, "H9": {"Vzz_1e21_V_per_m2": 2.56, "asymmetry": 0.12, "isotope": "2H", "quadrupole_coupling_size_MHz": 0.177, "highest_NQR_line_MHz": 0.138}, "H10": {"Vzz_1e21_V_per_m2": 1.43, "asymmetry": 0.14, "isotope": "2H", "quadrupole_coupling_size_MHz": 0.099, "highest_NQR_line_MHz": 0.078}, "H11": {"Vzz_1e21_V_per_m2": 3.26, "asymmetry": 0.09, "isotope": "2H", "quadrupole_coupling_size_MHz": 0.225, "highest_NQR_line_MHz": 0.174}, "H12": {"Vzz_1e21_V_per_m2": 3.42, "asymmetry": 0.12, "isotope": "2H", "quadrupole_coupling_size_MHz": 0.236, "highest_NQR_line_MHz": 0.184}, "H13": {"Vzz_1e21_V_per_m2": 3.03, "asymmetry": 0.12, "isotope": "2H", "quadrupole_coupling_size_MHz": 0.209, "highest_NQR_line_MHz": 0.163}, "H14": {"Vzz_1e21_V_per_m2": 3.01, "asymmetry": 0.12, "isotope": "2H", "quadrupole_coupling_size_MHz": 0.208, "highest_NQR_line_MHz": 0.162}, "H15": {"Vzz_1e21_V_per_m2": 3.43, "asymmetry": 0.12, "isotope": "2H", "quadrupole_coupling_size_MHz": 0.237, "highest_NQR_line_MHz": 0.185}, "H16": {"Vzz_1e21_V_per_m2": 3.39, "asymmetry": 0.1, "isotope": "2H", "quadrupole_coupling_size_MHz": 0.234, "highest_NQR_line_MHz": 0.182}, "S": {"Vzz_1e21_V_per_m2": 1.19, "asymmetry": 0.97, "isotope": "33S", "quadrupole_coupling_size_MHz": 2.0, "highest_NQR_line_MHz": 1.15}, "O1": {"Vzz_1e21_V_per_m2": -11.5, "asymmetry": 0.18, "Vzz_axis": "at 74° to the line to its nearest atom, an H", "isotope": "17O", "quadrupole_coupling_size_MHz": 7.12, "highest_NQR_line_MHz": 2.12}, "O2": {"Vzz_1e21_V_per_m2": -10.9, "asymmetry": 0.84, "Vzz_axis": "at 90° to the line to its nearest atom, an H", "isotope": "17O", "quadrupole_coupling_size_MHz": 6.73, "highest_NQR_line_MHz": 1.83}, "O3": {"Vzz_1e21_V_per_m2": -11.7, "asymmetry": 0.23, "Vzz_axis": "along c", "isotope": "17O", "quadrupole_coupling_size_MHz": 7.25, "highest_NQR_line_MHz": 2.15}, "O4": {"Vzz_1e21_V_per_m2": 13.0, "asymmetry": 0.2, "Vzz_axis": "towards a neighbouring S", "isotope": "17O", "quadrupole_coupling_size_MHz": 8.06, "highest_NQR_line_MHz": 2.4}, "O5": {"Vzz_1e21_V_per_m2": -12.6, "asymmetry": 0.75, "Vzz_axis": "at 83° to the line to its nearest atom, an H", "isotope": "17O", "quadrupole_coupling_size_MHz": 7.82, "highest_NQR_line_MHz": 2.16}, "O6": {"Vzz_1e21_V_per_m2": 13.3, "asymmetry": 0.09, "Vzz_axis": "towards a neighbouring S", "isotope": "17O", "quadrupole_coupling_size_MHz": 8.21, "highest_NQR_line_MHz": 2.46}, "O7": {"Vzz_1e21_V_per_m2": -14.5, "asymmetry": 0.65, "Vzz_axis": "at 88° to the line to its nearest atom, an H", "isotope": "17O", "quadrupole_coupling_size_MHz": 9.01, "highest_NQR_line_MHz": 2.53}, "O8": {"Vzz_1e21_V_per_m2": -12.0, "asymmetry": 0.3, "Vzz_axis": "at 75° to the line to its nearest atom, an H", "isotope": "17O", "quadrupole_coupling_size_MHz": 7.44, "highest_NQR_line_MHz": 2.19}, "O9": {"Vzz_1e21_V_per_m2": 13.1, "asymmetry": 0.12, "Vzz_axis": "towards a neighbouring S", "isotope": "17O", "quadrupole_coupling_size_MHz": 8.12, "highest_NQR_line_MHz": 2.43}, "O10": {"Vzz_1e21_V_per_m2": -12.2, "asymmetry": 0.74, "Vzz_axis": "at 81° to the line to its nearest atom, an H", "isotope": "17O", "quadrupole_coupling_size_MHz": 7.54, "highest_NQR_line_MHz": 2.08}, "O11": {"Vzz_1e21_V_per_m2": -11.4, "asymmetry": 0.91, "Vzz_axis": "at 88° to the line to its nearest atom, an H", "isotope": "17O", "quadrupole_coupling_size_MHz": 7.07, "highest_NQR_line_MHz": 1.9}, "O12": {"Vzz_1e21_V_per_m2": 13.4, "asymmetry": 0.23, "Vzz_axis": "towards a neighbouring S", "isotope": "17O", "quadrupole_coupling_size_MHz": 8.3, "highest_NQR_line_MHz": 2.46}}}, "structure": {"cell": {"a": 6.131, "b": 26.41, "c": 5.792, "beta": 111.07}, "sites": [["H", "2a", 0, 0, 0], ["H", "2a", 0.2346, 0, 0.7309], ["H", "4b", 0.032, 0.0963, 0.2644], ["H", "4b", 0.0008, 0.2319, 0.2449], ["H", "4b", 0.0258, 0.2028, 0.5261], ["H", "4b", 0.0732, 0.4226, 0.5827], ["H", "4b", 0.0732, 0.3951, 0.828], ["H", "4b", 0.0985, 0.0335, 0.4751], ["H", "4b", 0.2372, 0.1955, 0.4134], ["H", "4b", 0.2473, 0.4672, 0.8918], ["H", "4b", 0.2273, 0.3277, 0.5771], ["H", "4b", 0.3201, 0.4194, 0.3418], ["H", "4b", 0.3557, 0.0299, 0.1041], ["H", "4b", 0.3677, 0.2745, 0.8913], ["H", "4b", 0.4208, 0.2186, -0.008], ["H", "4b", 0.4622, 0.347, 0.7852], ["S", "4b", 0.393, 0.1287, 0.1653], ["O", "2a", 0.1923, 0, 0.5461], ["O", "2a", 0.2664, 0, 0.0165], ["O", "2a", 0.8309, 0, -0.0154], ["O", "4b", -0.0155, 0.3483, -0.0134], ["O", "4b", -0.0088, 0.0818, 0.4002], ["O", "4b", 0.0147, 0.4207, 0.2552], ["O", "4b", 0.141, 0.4228, 0.7629], ["O", "4b", 0.1161, 0.2193, 0.4292], ["O", "4b", 0.1397, 0.1191, 0.0512], ["O", "4b", 0.3599, 0.2512, 0.022], ["O", "4b", 0.3869, 0.3178, 0.6826], ["O", "4b", 0.4416, 0.1623, 0.3843]], "relaxed_in": "r²SCAN+rVV10", "starting_structure": "a measured one from the Crystallography Open Database"}, "ground_state": {"method": "r²SCAN+rVV10", "program": "dft", "energy_above_hull_meV_per_atom": 0, "magnetic_order": "none"}, "notes_on_the_results": {"notes": ["By Löwdin's projections, O12's p orbital along the axis of Vzz holds 1.44 electrons, and the two across it 1.79 each on average; O6's p orbital along the axis of Vzz holds 1.45 electrons, and the two across it 1.78 each on average; O7's p orbital along the axis of Vzz holds 1.96 electrons, and the two across it 1.56 each on average. These counts move charge from anions to cations, so they compare only between sites with like neighbours, and to about 0.03 electron. In our tests such counts followed large changes of a gradient, but not always those of about 10%.", "Where the asymmetry is near 1, Vzz's sign and axis say little.", "The remaining notes are on the crystal's structure and ground state.", "Its volume ends 6% smaller than in the measured structure from which it began. The calculation leaves out thermal and zero-point expansion.", "Learned potentials relaxed some other structures of this formula and put them higher, and DFT didn't calculate them, so one may still be lower."]}, "run_times": {"this_property": ["r²SCAN+rVV10 single point with electric field gradients (53 atoms, 96 k-points): 26 s on 16 vCPUs (AMD EPYC).", "r²SCAN+rVV10 single point (53 atoms, 96 k-points): 44 s on 16 vCPUs (AMD EPYC).", "Together these used 19 vCPU-minutes."]}}